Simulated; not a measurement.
{"formula": "ZnSeO3", "space_group": "Pbca", "property": "relaxed structure and ground state", "method": {"name": "PBE0", "program": "dft", "in_general": "The crystal is relaxed with density functional theory in a plane-wave PAW code, using PBE0, a hybrid functional with a quarter of exact exchange, with spin. DFT starts from a learned potential's guess (PET-MAD or PET-OMat) where that lies near the starting structure, and from the starting structure too where the guess goes far. A few collinear magnetic orders are tried wherever a moment survives, and the relaxation keeps the starting symmetry unless such an order lowers it. All this is at 0 K, for perfectly ordered crystals, without zero-point energy, spin–orbit coupling, a Hubbard U or long-range dispersion forces. Here r²SCAN relaxes each crystal first and searches its magnetic orders. PBE0 then relaxes it again on a coarser k-mesh, and its energy is corrected to the usual mesh by the change that r²SCAN shows between the two. In HSE06, where we tested it, that leaves an error of about 2 meV per atom in an insulator, and up to 20 in a metal. Where both functionals give a crystal no moments and a gap of over 0.15 eV, and r²SCAN shows that the coarser mesh displaces its structure, that is corrected in the same way."}, "values": {"volume_Å3_per_atom": 13.89, "density_g_per_cm3": 4.6, "formation_energy_eV_per_atom": -1.126, "band_gap_eV": 6.52, "least_direct_gap_eV": 6.52, "magnetic_order": "none"}, "structure": {"cell": {"a": 6.268, "b": 11.927, "c": 7.431}, "sites": [["Zn", "8c", 0.131, 0.0951, 0.109], ["Se", "8c", 0.1095, 0.1416, 0.5376], ["O", "8c", 0.0147, 0.595, 0.1547], ["O", "8c", 0.162, 0.5645, 0.5241], ["O", "8c", 0.1995, 0.2326, 0.9705]], "relaxed_in": "PBE0", "starting_structure": "a measured one from the Crystallography Open Database", "before_relaxation": {"space_group": "Pbca", "cell": {"a": 6.225, "b": 11.976, "c": 7.188}, "sites": [["Zn", "8c", 0.1352, 0.0957, 0.1074], ["Se", "8c", 0.1118, 0.1425, 0.5445], ["O", "8c", 0.0154, 0.5932, 0.1518], ["O", "8c", 0.1602, 0.5655, 0.5311], ["O", "8c", 0.202, 0.234, 0.9657]]}}, "measured": ["Measured at an unlisted temperature: a = 6.225 Å, b = 11.976 Å and c = 7.188 Å (Bensch and Günter, Zeitschrift für Kristallographie 174, 291, 1986; COD 9017370). The relaxed volume is 3.7% larger. In the measured cell, the relaxed fractional coordinates put every atom within 0.06 Å of its measured place."], "notes_on_the_results": {"notes": ["Relaxed ZnSeO₃: space group Pbca, 40 atoms in the primitive cell, 13.89 Å³ per atom, 4.60 g/cm³", "Neighbours: Zn has 5 O at 1.98 to 2.25 Å. Se has 3 O (1 at 1.68, 1 at 1.71 and 1 at 1.72 Å) [SeO₃ trigonal pyramid]. O1 has 1 Se at 1.72 Å and 2 Zn at 1.98 and 2.25 Å. O2 has 1 Se at 1.71 Å and 2 Zn at 2.01 and 2.12 Å. O3 has 1 Se at 1.68 Å and 1 Zn at 1.98 Å (Se–O–Zn 121°). The shortest Zn–Zn distance is 3.24 Å.", "Formation energy: −1.126 eV per atom, from hcp Zn (space group P6_3/mmc), trigonal Se (space group P3_121) and O₂ molecules.", "Magnetism: no moments.", "r²SCAN had relaxed the crystal to 13.51 Å³ per atom.", "Band gap (PBE0): 6.52 eV, direct, at a point near k = (0.01, 0, 0.24). On this structure r²SCAN's gap is 4.69 eV, and direct. Here k is in the reciprocal axes of the conventional cell."]}, "run_times": {"this_calculation": ["The learned potential PET-MAD, first guess at the structure, which DFT may not use (40 atoms): 11 s on 4 vCPUs (Intel Xeon).", "r²SCAN single point, 3 runs (40 atoms): from 15 s (90 k-points) to 16 s (18 k-points, spin-polarised) on 16 vCPUs (AMD EPYC), summing to 46 s.", "r²SCAN single point (40 atoms, 8 k-points): 20 s on 4 vCPUs (Intel Xeon).", "r²SCAN relaxation (40 atoms, 18 k-points, 6 steps): 17 s on 16 vCPUs (AMD EPYC).", "PBE0 relaxation (40 atoms, 8 k-points, 6 steps): 1.8 min on 16 vCPUs (AMD EPYC).", "r²SCAN single point with band energies, 3 runs (40 atoms, 18 k-points): from 13 s (bands at 35 k-points) to 23 s (bands at 59 k-points) on 16 vCPUs, summing to 54 s.", "PBE0 single point with band energies (40 atoms, 12 k-points, bands at 2 k-points): 53 s on 16 vCPUs (AMD EPYC).", "Together these used 76 vCPU-minutes."]}}